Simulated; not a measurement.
{"formula": "BaCaF5", "space_group": "Pmmm", "property": "electric field gradients and quadrupole couplings", "method": {"name": "r²SCAN", "program": "dft", "known_error": "In our tests on 74 crystals, none a known magnet or with a U, 83 quadrupole couplings lay typically 10% from the measured ones, but small ones can be far off, and in four salts with nearly degenerate d orbitals Fe's Mössbauer splittings were mostly 1.6 to 3 times too large."}, "notes": ["The gradients are for atoms at rest. Vzz is the tensor's principal value of largest size. A coupling is the size of eQVzz/h, for the isotope's tabulated quadrupole moment Q (Stone, IAEA, INDC(NDS)-0833, 2021). A site's number counts its element's sites in the structure's order.", "The gradients are those of the magnetic state, whose order, uneven filling of the orbitals or slight distortion can give a site a gradient or an asymmetry that the structure's symmetry forbids. Where it makes a site's atoms differ, the largest is given. An NQR line leaves out the hyperfine field of that order, which would split it.", "The remaining notes are on the crystal's structure and ground state.", "r²SCAN can give a metal moments that are too large, or that the real one lacks, and can choose the wrong order."], "caution": "Some of these results are doubtful; see the notes after them.", "structure": {"cell": {"a": 4.06, "b": 6.116, "c": 8.207}, "sites": [["Ba", "1a", 0, 0, 0], ["Ba", "1c", 0, 0, 0.5], ["Ca", "2t", 0.5, 0.5, 0.2287], ["F", "2o", 0.5, 0.2848, 0], ["F", "2p", 0.5, 0.3376, 0.5], ["F", "2s", 0.5, 0, 0.2823], ["F", "4u", 0, 0.3017, 0.2492]], "relaxed_in": "r²SCAN", "starting_structure": "a calculated one from the Alexandria database"}, "values": {"sites": {"Ba1": {"Vzz_1e21_V_per_m2": 6.92, "asymmetry": 0.53, "Vzz_axis": "along c", "isotope": "137Ba", "quadrupole_coupling_size_MHz": 39.5, "highest_NQR_line_MHz": 20.7}, "Ba2": {"Vzz_1e21_V_per_m2": -7.2, "asymmetry": 0.72, "Vzz_axis": "along c", "isotope": "137Ba", "quadrupole_coupling_size_MHz": 41.1, "highest_NQR_line_MHz": 22.3}, "Ca": {"Vzz_1e21_V_per_m2": 1.28, "asymmetry": 0.3, "isotope": "43Ca", "quadrupole_coupling_size_MHz": 1.26, "highest_NQR_line_MHz": 0.268}, "F1": {"Vzz_1e21_V_per_m2": -0.4, "asymmetry": 0.44}, "F2": {"Vzz_1e21_V_per_m2": 23.1, "asymmetry": 0.1}, "F3": {"Vzz_1e21_V_per_m2": -2.59, "asymmetry": 0.67}, "F4": {"Vzz_1e21_V_per_m2": 7.58, "asymmetry": 0.13}}}, "ground_state": {"method": "r²SCAN", "program": "dft", "energy_above_hull_meV_per_atom": 63, "magnetic_order": "ferromagnetic", "kind_of_order_is_decided_in_this_method": false}, "notes_on_the_results": {"notes": ["At Ca, F1, F2, F3 and F4, a coarser mesh of k-points may change the gradient by up to a quarter, or by 0.04 × 10²¹ V/m² where it is small.", "The remaining notes are on the crystal's structure and ground state.", "The crystal's relaxation began in space group P4/mmm with 7 atoms in the primitive cell, and didn't keep that symmetry.", "The magnetic order is undecided, since the lowest states are too close to rank with confidence.", "The ground state's Fermi level lies about 0.2 eV below a gap of about 0.6 eV, with 1 hole between them for every 14 atoms. The crystal's carriers and moments are those of holes in its anions' p bands. A functional without exact exchange spreads such holes too far, and so can a hybrid on the same symmetric structure. A real crystal would probably trap them, on single anions or in bonds between two, and not be a magnetic metal."]}, "run_times": {"this_property": ["r²SCAN single point with electric field gradients, 2 runs (28 atoms, spin-polarised): 44 s (140 k-points) and 87 s (294 k-points) on 16 vCPUs (AMD EPYC)."]}}